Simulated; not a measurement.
{"formula": "La2Ir3Ge", "space_group": "R-3m", "property": "optical response and colour of a metal", "method": {"name": "r²SCAN", "program": "dft", "known_error": "In our tests on 21 metals, its reflectance near 633 nm missed the measured one by 4 percentage points in the median, but by 19 to 28 in copper, TiN and AuAl₂, and in an earlier test by 38 in VN."}, "notes": ["The spectrum is that of independent particles, without local fields or spin–orbit coupling. The free electrons' damping isn't calculated, but taken as 0.1 eV. The transitions between bands are smeared by 0.1 eV, and their lifetimes, which would smooth peaks and dips, are left out.", "A reflectance is a flat surface's at normal incidence, and the colour is that of its mirror reflection in daylight. They and ε are means over polarisations. The film is free-standing and has that mean ε, and the sunlight is AM1.5G. The sphere is far smaller than the wavelength, and a value for a range is a mean over photon energy.", "r²SCAN misplaces the f levels of La, so the transitions from or to them are unreliable.", "The lowest plasmon is taken as the first energy at which ε₁ rises through zero with an ε₂ under 2, or under 5 if that zero is sharp. The strongest peak of energy loss can lie far higher. Over 8 eV ε₁ often grazes zero, so the plasmon can be many eV wide, and another zero could have counted. Its energy hasn't been tested against measurement."], "values": {"unscreened_plasma_energy_of_free_electrons_eV": 4.42, "least_unscreened_plasma_energy_over_polarisations_eV": 3.95, "polarisation_of_plasmon_and_onset": "along c", "lowest_plasmon_eV": 13.38, "interband_onset_eV": null, "reflectance_percent": {"450 nm": 52, "550 nm": 53, "633 nm": 55, "650 nm": 56}, "permittivity_at_633_nm": {"ε1": 1.3, "ε2": 21}, "interband_ε2": {"0.5 eV": 80, "0.75 eV": 54, "1 eV": 34, "1.25 eV": 29, "1.5 eV": 29, "2 eV": 22, "3 eV": 15, "5 eV": 9.7}, "colour_CIELAB": {"L*": 78, "a*": 1, "b*": 2, "C*": 2}, "sunlight_absorbed_by_an_opaque_piece_percent": 40, "daylight_through_a_10_nm_film_percent": 22, "width_of_hyperbolic_range_eV": 0.0, "absorption_of_a_small_sphere_in_water_um2_per_um3": {"400 to 700 nm": 14, "700 to 1350 nm": 4.3}, "mean_interband_ε2_from_800_to_2500_nm": 43}, "structure": {"cell": {"a": 5.693, "c": 12.267}, "sites": [["La", "6c", 0, 0, 0.3739], ["Ir", "9d", 0.5, 0, 0.5], ["Ge", "3a", 0, 0, 0]], "relaxed_in": "r²SCAN", "starting_structure": "a calculated one from the Alexandria database"}, "ground_state": {"method": "r²SCAN", "program": "dft", "energy_above_hull_meV_per_atom": 67, "magnetic_order": "none"}, "notes_on_the_results": {"notes": ["The free electrons' plasma energy is 4.42 eV (3.9 across c and 5.2 along c). The plasmon is given for light polarised along c, where the crystal conducts best. That polarisation's ε₁ first rises through zero at 2.22 eV, but with an ε₂ of 14 that is too damped to count as a plasmon. The lowest zero that is sharp, or has little loss, is the plasmon at 13.38 eV.", "Up to 8 eV, the mean ε₂ of the transitions between bands has a local peak of 81 at 0.5 eV. For light polarised along c, the ε₂ of the transitions between bands is already over 1 at 0.3 eV, the lowest energy that is looked at, so no onset is given. A clear window, in which it stays under 1 just above the plasmon, is looked for only where the plasmon lies under 5 eV.", "At 633 nm, by axis, ε is 4.4 + 25i across c and −4.7 + 15i along c.", "The absorption of a small sphere of it in water has no strong, clear peak between 0.5 and 5 eV, but rises to 52 μm² per μm³ by 5 eV. The sphere's plasmon needs ε₁ near −3.5 and a small ε₂.", "From 2.22 eV to 3.11 eV, ε₁ is negative for one polarisation and positive for another, and that is the widest of several such stretches. But to count as hyperbolic it has to be larger in size than ε₂ in both, and no such range is 0.05 eV wide. Within that stretch it comes nearest at 2.52 eV, where ε is −2.3 + 19i across c and 4.9 + 16i along c."]}, "run_times": {"this_property": ["r²SCAN single point with independent-particle optics (6 atoms, 676 k-points, 338-point k-mesh for the optics, 118 bands, k·p interpolation between the k-points): 66 s on 4 vCPUs (AMD EPYC)."]}}